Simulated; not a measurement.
{"formula": "AgCoIrO6", "space_group": "P-31c", "property": "plasma frequency and Fermi velocity", "method": {"name": "r²SCAN+U (U = 2.3 eV on Co)", "program": "The DFT code and BoltzTraP2 26.3.1", "known_error": "In our tests on 28 metals, its plasma frequencies missed the measured ones by 13% in the median and were mostly too high, most of all in the magnets Fe and FeSn, at 1.7 and 2.6 times the measured."}, "notes": ["BoltzTraP2 interpolated the bands from 2928 irreducible k-points. The sums over the Fermi surface are at 300 K, without spin–orbit coupling, averaged over magnetic domains. The plasma frequency is Drude's, unscreened. All electrons are taken to have one mean free path λ, which isn't calculated. Correlations that make electrons heavier are left out.", "These figures depend on the U, and this method can leave a real Mott insulator metallic.", "These are the figures of the magnetic order that is given, and can change much with that order.", "The remaining notes are on the crystal's structure and ground state.", "The magnetic orders were compared without spin–orbit coupling, which is strong on Ir, and can change which is lowest.", "r²SCAN+U can choose the wrong magnetic order, or give one to a crystal that really has none."], "caution": "The crystal's structure or ground state is in some doubt; see the notes after the results.", "values": {"plasma_frequency_eV": 1.37, "rms_fermi_velocity_1e5_m_per_s": 1.35, "resistivity_times_mean_free_path_1e-16_ohm_m2": 39.1, "lowest_plasma_frequency_eV": 1.36, "highest_plasma_frequency_eV": 1.38, "resistivity_times_mean_free_path_along_best_axis_1e-16_ohm_m2": 38.7, "resistivity_times_mean_free_path_along_worst_axis_1e-16_ohm_m2": 39.8}, "structure": {"cell": {"a": 4.995, "c": 9.121}, "sites": [["Ag", "2b", 0, 0, 0], ["Co", "2c", "1/3", "2/3", 0.25], ["Ir", "2d", "2/3", "1/3", 0.25], ["O", "12i", 0.0034, 0.3752, 0.1362]], "relaxed_in": "r²SCAN+U (U = 2.3 eV on Co)", "starting_structure": "a calculated one from the Alexandria database"}, "ground_state": {"method": "r²SCAN+U", "program": "dft", "energy_above_hull_meV_per_atom": 89, "magnetic_order": "antiferromagnetic", "kind_of_order_is_decided_in_this_method": false}, "notes_on_the_results": {"notes": ["The plasma frequency is 1.36 eV in the ab plane and 1.38 along c, with a root mean square of 1.37. On their own k-mesh, these sums have 0.43 states per eV and atom at the Fermi level.", "The resistivity times λ is 38.7 × 10⁻¹⁶ Ω m² in the ab plane and 39.8 along c, with a harmonic mean of 39.1.", "The remaining notes are on the crystal's structure and ground state.", "The magnetic order is undecided, since the lowest states are too close to rank with confidence.", "In its magnetic order, a distortion shifts atoms by up to 0.02 Å, which is averaged out in the structure that is given.", "The crystal comes out as a metal with its U, which suits insulators: a U favours moments, and an order of charges or orbitals that would open a gap can be missed."]}, "run_times": {"this_property": ["r²SCAN+U single point with band energies, 27 runs (36 atoms, 300 k-points, spin-polarised): from 1.9 min (bands at 160 k-points) to 12 min (bands at 267 k-points) on 16 vCPUs, summing to 1.9 h.", "BoltzTraP2, band interpolation and Boltzmann transport, 5 runs (36 atoms, 24 bands): from 5 s (161 irreducible k-points) to 60 s (2,928 irreducible k-points) on 4 vCPUs (AMD EPYC), summing to 87 s.", "Together these used 30 vCPU-hours."]}}